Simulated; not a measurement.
{"formula": "Pa7Tl", "space_group": "Fm-3m", "property": "orbital make-up of the electronic states", "method": {"name": "r²SCAN, with Löwdin's projections of the states", "program": "our DFT code", "known_error": "In our tests on 61 crystals, our DFT code and VASP agreed within 0.05 eV on a centre and 1 point on a share nine times in ten, but another choice of orbitals often changes a share by 10 to 60% of itself, and typically moves a centre by 0.1 eV, or by 0.3 for an early metal's d and 0.7 for a metal's p."}, "notes": ["Our DFT code projects the states on free atoms' orbitals, made orthogonal by Löwdin's method, and our own script averages over energy, so counts and shares are approximate.", "A shell's centre is the mean energy of the middle 80% of its filled states, over all its element's atoms, and its marks are the means around their 10% and 90% points. Its count includes its share of the bonds, so a formally empty shell has one too.", "Energies are from the Fermi level, and states are counted down to −12 eV, or −17 for Pa 6d, Tl 6s and Tl 6p. A shell may have gaps between its marks, so its centre is a mean and needn't be a level. Weight in a distant band can pull a mark far out, and the centre too.", "In reality the 5f states of Pa are much changed by spin–orbit coupling and by correlation, which are left out, so their figures are only a rough guide.", "Densities of states are of both spins, and are converged to about 5%, except beside narrow peaks and in dips. Those at the Fermi level are averaged over about 0.1 eV, so beside a steep edge they take in its tail.", "The rest of the states lies in shells that aren't named, such as most elements' outer s, or in no orbital, as between the atoms. Most metals' empty p shells aren't projected on, so their neighbours' counts and shares take in part of that weight.", "The d shell of Pa is wide enough to take in part of the neighbours' states, so its weight in the filled states and at the Fermi level can be too high.", "These states are calculated without spin–orbit coupling, which would split Tl 6p.", "The remaining notes are on the crystal's structure and ground state.", "Few compounds of Pa have been made, so a missing competing phase is likelier than usual.", "DFT can miss strong correlation in the 5f bands of protactinium, so the real states at the Fermi level may be quite different."], "values": {"filled_shells": {"Pa 6d": {"electrons_per_atom": 2.8, "centre_eV": -1.97, "lower_mark_eV": -3.6, "upper_mark_eV": -0.5}, "Pa 5f": {"electrons_per_atom": 1.6, "centre_eV": -0.9, "lower_mark_eV": -2.3, "upper_mark_eV": -0.1}, "Tl 6s": {"electrons_per_atom": 1.0, "centre_eV": -7.05, "lower_mark_eV": -7.7, "upper_mark_eV": -5.0}, "Tl 6p": {"electrons_per_atom": 1.6, "centre_eV": -1.78, "lower_mark_eV": -3.3, "upper_mark_eV": -0.2}}, "states_at_the_fermi_level_per_eV_per_atom": 1.65, "mean_states_per_eV_per_atom_in_ranges_from_the_fermi_level": {"−1.5 to 0 eV": 1.43, "−0.3 to 0 eV": 1.78, "0 to 0.3 eV": 1.63, "0 to 1.5 eV": 3.76}, "shares_at_the_fermi_level_percent": {"Pa 5f": 64, "Pa 6d": 27, "Tl 6p": 3, "the rest": 6}, "states_at_the_fermi_level_per_eV_per_atom_of_its_element": {"Pa 6d": 0.51, "Pa 5f": 1.21, "Tl 6s": 0.012, "Tl 6p": 0.37}}, "structure": {"cell": {"a": 9.241}, "sites": [["Pa", "4a", 0, 0, 0], ["Pa", "24d", 0, 0.25, 0.25], ["Tl", "4b", 0.5, 0.5, 0.5]], "relaxed_in": "r²SCAN", "starting_structure": "a calculated one from the Alexandria database"}, "ground_state": {"method": "r²SCAN", "program": "our DFT code", "energy_above_hull_meV_per_atom": 10, "magnetic_order": "none"}, "notes_on_the_results": {"notes": ["Within 1.5 eV of the Fermi level the density of states, per eV and atom and averaged over about 0.1 eV, is highest (6.86) at +1.05 eV. Within 1.5 eV of the Fermi level it is lowest (1.17) at −0.65 eV."]}, "run_times": {"this_property": ["Our DFT code, r²SCAN single point with density of states (8 atoms, 7×7×7 k-mesh, 12×12×12 k-mesh for the density of states): 63 s on 4 vCPUs (Intel Xeon)."]}}